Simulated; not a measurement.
{"formula": "La2MnRh4Sb3", "space_group": "P-4m2", "property": "Mössbauer parameters", "of": {"nucleus": "121Sb"}, "method": {"name": "r²SCAN", "program": "dft", "known_error": "In our tests its isomer shifts missed 16 measured ones by 0.5 mm/s on average, and its quadrupole couplings missed 83 measured ones of various elements, three of them Sb's, by 10% in the median."}, "notes": ["The parameters are for atoms at rest. Velocities are for the γ ray of 37.13 keV. The coupling is eQVzz, for the ground level's tabulated quadrupole moment Q of −543 mb (Stone, IAEA, INDC(NDS)-0833, 2021). A site's number counts its element's sites in the structure's order.", "The hyperfine field rests on the calculated magnetic order, leaves out its orbital and dipolar parts, and isn't given as a value. At Sb in Pd₂MnSb it was 15% too large (Phys. Rev. C 13, OSTI 7362589).", "The isomer shift is against InSb, from the density at the nucleus by a straight line that is fitted to the measured shifts of 16 sites. In our tests that line put InSb itself at +0.47 mm/s, and not at zero. How well it ranks similar crystals hasn't been tested.", "Spin–orbit coupling is left out, which can move the gradients at and beside Sb. In our tests it moved some heavy elements' by next to nothing, and Bi's in Bi₂Se₃ by over half.", "The gradients are those of the magnetic state, whose order, uneven filling of the orbitals or slight distortion can give a site a gradient or an asymmetry that the structure's symmetry forbids.", "Where the asymmetry is near 1, the signs and Vzz's axis say little.", "A range runs over a site's atoms, which the magnetic state makes differ.", "The remaining notes are on the crystal's structure and ground state.", "r²SCAN can give a metal moments that are too large, or that the real one lacks, and can choose the wrong order."], "caution": "Some of these results are doubtful; see the notes after them.", "structure": {"cell": {"a": 4.433, "c": 10.7}, "sites": [["La", "2g", 0, 0.5, 0.2478], ["Mn", "1a", 0, 0, 0], ["Rh", "1c", 0.5, 0.5, 0.5], ["Rh", "1d", 0, 0, 0.5], ["Rh", "2g", 0, 0.5, 0.8749], ["Sb", "1b", 0.5, 0.5, 0], ["Sb", "2g", 0, 0.5, 0.6338]], "relaxed_in": "r²SCAN", "starting_structure": "a calculated one from the Alexandria database"}, "values": {"sites": {"Sb1": {"isomer_shift_mm_per_s": 2.44, "quadrupole_coupling_mm_per_s": 0.3, "Vzz_1e21_V_per_m2": -0.68, "asymmetry": 0.83, "Vzz_axis": "along c", "contact_hyperfine_field_T": null}, "Sb2": {"isomer_shift_mm_per_s": {"from": 2.12, "to": 2.15}, "quadrupole_coupling_mm_per_s": {"from": 1.78, "to": 2.07}, "Vzz_1e21_V_per_m2": {"from": -4.73, "to": -4.05}, "asymmetry": {"from": 0.55, "to": 0.65}, "Vzz_axis": "along c (towards a neighbouring Rh)", "contact_hyperfine_field_T": null}}, "mean_isomer_shift_mm_per_s": 2.24}, "ground_state": {"method": "r²SCAN", "program": "dft", "energy_above_hull_meV_per_atom": 0, "magnetic_order": "ferrimagnetic"}, "notes_on_the_results": {"notes": ["At Sb1, a coarser mesh of k-points changes the quadrupole coupling by 0.04 mm/s.", "At Sb1 the calculation gives a contact hyperfine field of −0.3 T, counted as positive along the crystal's net spin moment.", "At Sb2 the calculation gives a contact hyperfine field of −0.1 to +3.5 T, counted as positive along the crystal's net spin moment.", "By Löwdin's projections, Sb1's valence shell holds 1.50 s and 3.66 p electrons, of which the p orbital along the axis of Vzz holds 1.19 electrons, and the two across it 1.24 each on average; Sb2's valence shell holds 1.49 s and 3.44 p electrons, of which the p orbital along the axis of Vzz holds 1.15 electrons, and the two across it 1.15 each on average. These counts move charge from anions to cations, so they compare only between sites with like neighbours, and to about 0.03 electron. In our tests an imbalance of under 0.2 electron followed the gradient poorly. In a few test crystals an s electron was worth about −19 mm/s of shift, and a p electron +1."]}, "run_times": {"this_property": ["r²SCAN single point with electric field gradients, 2 runs (40 atoms, spin-polarised): 5.9 min (81 k-points) and 8.1 min (128 k-points) on 16 vCPUs (AMD EPYC).", "r²SCAN single point (40 atoms, 128 k-points, spin-polarised): 9.0 min on 16 vCPUs (AMD EPYC).", "Together these used 6.1 vCPU-hours."]}}